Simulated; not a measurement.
{"formula": "BiInO4", "space_group": "P2/c", "property": "orbital make-up of the electronic states", "method": {"name": "r²SCAN, with Löwdin's projections of the states", "program": "our DFT code", "known_error": "In our tests on 61 crystals, our DFT code and VASP agreed within 0.05 eV on a centre and 1 point on a share nine times in ten, but another choice of orbitals often changes a share by 10 to 60% of itself, and typically moves a centre by 0.1 eV, or by 0.3 for an early metal's d and 0.7 for a metal's p."}, "notes": ["Our DFT code projects the states on free atoms' orbitals, made orthogonal by Löwdin's method, and our own script averages over energy, so counts and shares are approximate.", "A shell's centre is the mean energy of the middle 80% of its filled states, over all its element's atoms, and its marks are the means around their 10% and 90% points. Its count includes its share of the bonds, so a formally empty shell has one too.", "What a shell has below the lowest energy that is counted, as in the 2s bands of N, O and F, is left out, so its count can be short.", "Energies are from the valence-band top, and states are counted down to −12 eV, or −17 for Bi 6s and In 5s. A shell may have gaps between its marks, so its centre is a mean and needn't be a level. Weight in a distant band can pull a mark far out, and the centre too.", "The shares of the highest filled and the lowest empty state are means over any states that are degenerate with them. Those within 0.3 eV can differ, since a flatter band nearby can outweigh that state.", "The rest of the states lies in shells that aren't named, such as most elements' outer s, or in no orbital, as between the atoms.", "These states are calculated without spin–orbit coupling, which would split Bi 6p and In 5p.", "The remaining notes are on the crystal's structure and ground state.", "The ground state's two gaps alone don't show whether spin–orbit coupling has inverted the bands.", "The gap of an oxide of Zn, Cd, In or tetravalent Sn in r²SCAN is often half the real one."], "caution": "Some of these results are doubtful; see the notes after them.", "values": {"filled_shells": {"Bi 6s": {"electrons_per_atom": 1.0, "centre_eV": -8.58, "lower_mark_eV": -10.0, "upper_mark_eV": -7.1}, "Bi 6p": {"electrons_per_atom": 1.1, "centre_eV": -3.73, "lower_mark_eV": -5.0, "upper_mark_eV": -2.1}, "In 5s": {"electrons_per_atom": 0.5, "centre_eV": -4.63, "lower_mark_eV": -8.9, "upper_mark_eV": -2.7}, "In 5p": {"electrons_per_atom": 0.7, "centre_eV": -2.78, "lower_mark_eV": -4.6, "upper_mark_eV": -1.4}, "O 2p": {"electrons_per_atom": 4.9, "centre_eV": -1.84, "lower_mark_eV": -4.9, "upper_mark_eV": -0.3}}, "shares_within_0.3_eV_of_the_valence_band_top_percent": {"O 2p": 97, "the rest": 2}, "shares_within_0.3_eV_of_the_conduction_band_bottom_percent": {"O 2p": 43, "Bi 6s": 23, "In 5s": 17, "In 5p": 1, "the rest": 15}, "shares_of_the_highest_filled_state_percent": {"O 2p": 98, "the rest": 1}, "shares_of_the_lowest_empty_state_percent": {"O 2p": 38, "Bi 6s": 25, "In 5s": 21, "the rest": 17}}, "structure": {"cell": {"a": 4.947, "b": 5.876, "c": 5.395, "beta": 91.66}, "sites": [["Bi", "2e", 0, 0.1746, 0.25], ["In", "2f", 0.5, 0.6725, 0.25], ["O", "4g", 0.2277, 0.0991, 0.9301], ["O", "4g", 0.2663, 0.3965, 0.4183]], "relaxed_in": "r²SCAN", "starting_structure": "a calculated one from the Open Quantum Materials Database"}, "ground_state": {"method": "r²SCAN", "program": "our DFT code", "energy_above_hull_meV_per_atom": 28, "magnetic_order": "none"}, "notes_on_the_results": {"notes": ["At the conduction-band bottom the band is so light that few k-points lie near it, so the shares within 0.3 eV of it may be off by 10 points."]}, "run_times": {"this_property": ["Our DFT code, r²SCAN single point with density of states (12 atoms, 180 k-points, 1,210-point k-mesh for the density of states): 20 s on 16 vCPUs (AMD EPYC)."]}}